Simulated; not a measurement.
{"conductor": "CoSi2 (fluorite)", "space_group": "Fm-3m (225)", "shape": "a free-standing (110) film", "atoms_in_the_bare_cut's_repeat": "Co16Si32", "nominal_thickness_nm_at_r²SCAN's_lattice": 3.01, "series": ["The (110) films of CoSi2 (fluorite)", "Conductors' bare films of about 3 nm in thickness"], "about": "The ballistic conductance counts the channels that are open along the current, with the atoms at rest. It's the most that this perfect periodic structure could pass, with ideal contacts, and isn't a resistivity: a real line conducts far less once it's longer than a mean free path, and roughness can scatter its surface's states most.", "method": "Plane-wave PAW DFT in VASP, in r²SCAN, PBEsol and RPBE, at 450 eV, with the datasets Si and Co, about 15 Å of vacuum and no dipole correction. The structure is r²SCAN's, and in PBEsol and RPBE it's scaled evenly to that method's own bulk volume, without being relaxed again. The self-consistent run, which gives the work function, has a Gaussian smearing of 0.06 eV, and k-points that span 60 Å or more. In its fixed potential we took the bands and their slopes at 108 k-points in r²SCAN. Our own script then continued each level linearly across its cell of that mesh, found the chemical potential at 300 K, and averaged the number of open channels over the electrons' energies. The bulk's values are calculated likewise, along the same direction. The nominal thickness is that of a layer that holds the conductor's atoms at the bulk's mean volume for an atom. The excess energy is at 0 K, over as much of the bulk crystal as its atoms make. 1 fΩ m² is 10⁻¹⁵ Ω m², and one quantum is 77.5 µS.", "structure_found_by": "It's a flat cut through the crystal. It keeps r²SCAN's bulk lattice along its plane, in the shortest repeat. PBEsol relaxed all its atoms, both as cut and from a shaken start with no symmetry. The shaken one ended no lower, to within 13 meV, so r²SCAN then relaxed the other. Longer repeats and other packings weren't searched, so it needn't be the lowest form, and a real film might reconstruct or break up. r²SCAN's relaxation has 0.1 eV of smearing, and k-points that span 40 Å or more. With those it also tried a start with parallel moments and one with mixed signs. No moment of 0.1 μB stayed that lowers the cell by 3 meV, so the final runs start with no spin.", "tests": "Our sums gave free electrons' exact conductance within 1% in one, two and three dimensions, but they can miscount at a node or a small gap, usually upwards, unless the mesh there is very fine. Several metals' bulk conductances are within about 1% of those that a second code, our DFT code, gave by another method, and CoSi's and CuAl2's within 3%. A finer mesh moved most tested bulks' by at most about 1%. In seven films, of Cu, Ru, Mo, NiAl, MoP, CoSi and NbAs, a cutoff of 600 eV, 5 Å more vacuum, denser k-points or a finer mesh for the bands moved r²SCAN's conductance by at most 1.1%, its excess energy by 0.4% and its work function by 0.03 eV (0.7%). ", "lab_check": "The conductance hasn't been checked against measurements. The work functions missed our check, on 24 clean faces of ten elements, in films of 1.5 nm or more, against Derry, Kern and Worth's recommended values (as arXiv:1902.07811 quotes them). On average r²SCAN's were 0.28 eV (5.9%) off, PBEsol's 0.20 eV (4.2%) and RPBE's 0.41 eV (8.7%), mostly too low, where our mark was 5%. Their changes between faces were 38 to 43% off, against a mark of 35%, though about 89% had the right sign.", "results": {"r²SCAN": {"ballistic_conductance_along": {"[1-10]": {"in_quanta_of_2e2_over_h_per_nm_of_width": 27.2, "per_area_of_the_cross_section_per_fOhm_m2": 0.702, "the_bulk's_per_fOhm_m2": 0.799, "over_the_bulk's": 0.879, "quanta_with_the_chemical_potential_shifted_by_eV": {"-0.2": 29.9, "-0.1": 27.9, "+0.1": 26.2, "+0.2": 24.5}, "conductivity_over_the_bulk's_if_all_states_had_one_lifetime": 0.754}, "[001]": {"in_quanta_of_2e2_over_h_per_nm_of_width": 21.5, "per_area_of_the_cross_section_per_fOhm_m2": 0.555, "the_bulk's_per_fOhm_m2": 0.793, "over_the_bulk's": 0.701, "quanta_with_the_chemical_potential_shifted_by_eV": {"-0.2": 21.5, "-0.1": 21.4, "+0.1": 21.6, "+0.2": 21.3}, "conductivity_over_the_bulk's_if_all_states_had_one_lifetime": 0.478}}, "density_of_states_at_the_chemical_potential_per_eV_and_atom_of_the_conductor": 0.37, "the_bulk's_density_of_states": 0.32, "work_function_eV": 4.93, "excess_energy_eV_per_atom": 0.101, "excess_energy_per_nominal_surface_J_m2": 1.94}, "PBEsol": {"lengths_scaled_by": 0.9999, "ballistic_conductance_along": {"[1-10]": {"in_quanta_of_2e2_over_h_per_nm_of_width": 27.6, "per_area_of_the_cross_section_per_fOhm_m2": 0.712, "the_bulk's_per_fOhm_m2": 0.804, "over_the_bulk's": 0.885, "quanta_with_the_chemical_potential_shifted_by_eV": {"-0.2": 30.2, "-0.1": 28.6, "+0.1": 26.3, "+0.2": 24.5}, "conductivity_over_the_bulk's_if_all_states_had_one_lifetime": 0.761}, "[001]": {"in_quanta_of_2e2_over_h_per_nm_of_width": 22.1, "per_area_of_the_cross_section_per_fOhm_m2": 0.569, "the_bulk's_per_fOhm_m2": 0.806, "over_the_bulk's": 0.706, "quanta_with_the_chemical_potential_shifted_by_eV": {"-0.2": 21.1, "-0.1": 21.7, "+0.1": 21.6, "+0.2": 21.2}, "conductivity_over_the_bulk's_if_all_states_had_one_lifetime": 0.483}}, "density_of_states_at_the_chemical_potential_per_eV_and_atom_of_the_conductor": 0.387, "the_bulk's_density_of_states": 0.337, "work_function_eV": 4.95, "excess_energy_eV_per_atom": 0.103, "excess_energy_per_nominal_surface_J_m2": 1.98}, "RPBE": {"lengths_scaled_by": 1.0134, "ballistic_conductance_along": {"[1-10]": {"in_quanta_of_2e2_over_h_per_nm_of_width": 27.0, "per_area_of_the_cross_section_per_fOhm_m2": 0.688, "the_bulk's_per_fOhm_m2": 0.783, "over_the_bulk's": 0.878, "quanta_with_the_chemical_potential_shifted_by_eV": {"-0.2": 30.0, "-0.1": 28.0, "+0.1": 25.7, "+0.2": 24.0}, "conductivity_over_the_bulk's_if_all_states_had_one_lifetime": 0.751}, "[001]": {"in_quanta_of_2e2_over_h_per_nm_of_width": 21.7, "per_area_of_the_cross_section_per_fOhm_m2": 0.553, "the_bulk's_per_fOhm_m2": 0.787, "over_the_bulk's": 0.703, "quanta_with_the_chemical_potential_shifted_by_eV": {"-0.2": 20.9, "-0.1": 21.6, "+0.1": 21.2, "+0.2": 20.6}, "conductivity_over_the_bulk's_if_all_states_had_one_lifetime": 0.477}}, "density_of_states_at_the_chemical_potential_per_eV_and_atom_of_the_conductor": 0.411, "the_bulk's_density_of_states": 0.354, "work_function_eV": 4.75, "excess_energy_eV_per_atom": 0.082, "excess_energy_per_nominal_surface_J_m2": 1.54}}, "agreement_on_the_conductance_per_area": {"[1-10]": {"range_across_methods_as_percent_of_their_mean": 3, "it_is": "below the bulk's in every method"}, "[001]": {"range_across_methods_as_percent_of_their_mean": 3, "it_is": "below the bulk's in every method"}}, "inside_the_film": {"about": "In r²SCAN. The shares of the conductance along [1-10] weigh each state by its projections on the atoms' spheres, which favour d orbitals.", "layers": 16, "spacings_of_the_top_layers_in_the_bulk_and_here_A": [[1.878, 1.831], [1.878, 1.887], [1.878, 1.871]], "percent_of_the_conductance_by_layer_from_the_top": [["CoSi2", 7.8], ["CoSi2", 5.3], ["CoSi2", 5.5], ["CoSi2", 6.2], ["CoSi2", 6.1], ["CoSi2", 6.2], ["CoSi2", 6.2], ["CoSi2", 6.6], ["CoSi2", 6.6], ["CoSi2", 6.2], ["CoSi2", 6.2], ["CoSi2", 6.1], ["CoSi2", 6.2], ["CoSi2", 5.5], ["CoSi2", 5.3], ["CoSi2", 7.8]], "surface_states": {"about": "States with over three quarters of their weight within 5 Å of the outermost atoms. We haven't tested which of them are topological.", "percent_of_the_conductance": 8, "percent_of_the_atoms_that_lie_there": 38}}, "structure_in_r²SCAN": {"repeat_A": [[3.757, 0.0, 0.0], [0.0, 5.3132, 0.0]], "currents'_directions": {"[1-10]": [1.0, 0.0, 0.0], "[001]": [0.0, 1.0, 0.0]}, "atoms_A": [["Si", 0.0, 3.974, 7.582], ["Si", 0.0, 1.339, 7.582], ["Co", 1.878, 2.657, 7.49], ["Si", 1.878, 1.339, 9.371], ["Si", 1.878, 3.974, 9.371], ["Co", 0.0, 0.0, 9.407], ["Si", 0.0, 3.977, 11.278], ["Si", 0.0, 1.337, 11.278], ["Co", 1.878, 2.657, 11.254], ["Si", 1.878, 1.329, 13.142], ["Si", 1.878, 3.984, 13.142], ["Co", 0.0, 0.0, 13.142], ["Si", 0.0, 3.983, 15.025], ["Si", 0.0, 1.33, 15.025], ["Co", 1.878, 2.657, 15.021], ["Si", 1.878, 1.33, 16.901], ["Si", 1.878, 3.983, 16.901], ["Co", 0.0, 0.0, 16.899], ["Si", 0.0, 3.986, 18.779], ["Si", 0.0, 1.328, 18.779], ["Co", 1.878, 2.657, 18.783], ["Si", 1.878, 1.328, 20.659], ["Si", 1.878, 3.985, 20.659], ["Co", 0.0, 0.0, 20.661], ["Si", 0.0, 3.984, 22.541], ["Si", 0.0, 1.329, 22.541], ["Co", 1.878, 2.657, 22.539], ["Si", 1.878, 1.329, 24.421], ["Si", 1.878, 3.984, 24.421], ["Co", 0.0, 0.0, 24.417], ["Si", 0.0, 3.987, 26.299], ["Si", 0.0, 1.326, 26.299], ["Co", 1.878, 2.657, 26.301], ["Si", 1.878, 1.327, 28.175], ["Si", 1.878, 3.986, 28.175], ["Co", 0.0, 0.0, 28.179], ["Si", 0.0, 3.985, 30.058], ["Si", 0.0, 1.328, 30.058], ["Co", 1.878, 2.657, 30.058], ["Si", 1.878, 1.32, 31.922], ["Si", 1.878, 3.993, 31.922], ["Co", 0.0, 0.0, 31.946], ["Si", 0.0, 3.996, 33.829], ["Si", 0.0, 1.317, 33.829], ["Co", 1.878, 2.657, 33.793], ["Si", 1.878, 1.317, 35.618], ["Si", 1.878, 3.996, 35.618], ["Co", 0.0, 0.0, 35.71]]}, "run_times": ["r²SCAN relaxation of a bulk crystal, in VASP, 2 runs (3 atoms): 20 to 49 s each on 16 vCPUs (AMD EPYC).", "r²SCAN bands of a bulk crystal, in VASP (3 atoms): 301 s on 32 vCPUs (AMD EPYC).", "PBEsol relaxation of a bulk crystal, in VASP, 2 runs (3 atoms): 12 to 26 s each on 16 vCPUs (AMD EPYC).", "PBEsol bands of a bulk crystal, in VASP (3 atoms): 138 s on 32 vCPUs (AMD EPYC).", "RPBE relaxation of a bulk crystal, in VASP, 2 runs (3 atoms): 9 to 20 s each on 16 vCPUs (AMD EPYC).", "RPBE bands of a bulk crystal, in VASP (3 atoms): 169 s on 32 vCPUs (AMD EPYC).", "PBEsol relaxation of a film, in VASP, 2 runs (48 atoms): 963 to 2,565 s each on 32 vCPUs (AMD EPYC, Intel Xeon).", "r²SCAN relaxation of a film, in VASP (48 atoms): 1,717 s on 32 vCPUs (AMD EPYC).", "r²SCAN single point of a film, in VASP, 2 runs (48 atoms): 3,304 to 4,122 s each on 32 vCPUs (AMD EPYC).", "r²SCAN bands of a film, in VASP (48 atoms): 5,812 s on 32 vCPUs (AMD EPYC).", "r²SCAN single point of a bulk crystal, in VASP (3 atoms): 218 s on 16 vCPUs (AMD EPYC).", "PBEsol bands of a film, in VASP (48 atoms): 3,295 s on 32 vCPUs (AMD EPYC).", "PBEsol single point of a bulk crystal, in VASP (3 atoms): 67 s on 16 vCPUs (AMD EPYC).", "RPBE bands of a film, in VASP (48 atoms): 2,987 s on 32 vCPUs (Intel Xeon).", "RPBE single point of a bulk crystal, in VASP (3 atoms): 69 s on 16 vCPUs (AMD EPYC)."]}